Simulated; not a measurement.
{"formula": "Ti4NbAl3", "space_group": "P4/mmm", "property": "relaxed structure and formation energy", "method": {"name": "r²SCAN", "program": "dft", "known_error": "On alloys and other crystals with few anions or none in our tests, it missed measured formation enthalpies by 0.05 eV per atom and volumes by 1.5% on average. Its competing phases and elements may have used any of our builds. Put on one zero, their energies agreed within 0.13 meV per atom in nine of ten, but about one magnetic run in fifty ended in another state."}, "notes": ["The hull is built from a list of measured and predicted phases of these elements, in the same method. Most of those were relaxed by a learned potential and then loosely by DFT, which in a few left the potential's cell as it was.", "In our tests the cohesive energies of 22 transition metals missed by 0.4 eV per atom on average, and a compound carries its elements' errors in proportion.", "The states at the Fermi level are averaged over about 0.1 eV.", "A label such as Al1 counts that element's sites, in the structure's order.", "The formation energy is relative to ω-Ti (lower in r²SCAN than its usual form), bcc Nb and fcc Al.", "Our list of phases has no other structure of this formula, so none was compared."], "structure": {"cell": {"a": 4.327, "c": 7}, "sites": [["Ti", "4i", 0, 0.5, 0.2473], ["Nb", "1a", 0, 0, 0], ["Al", "1b", 0, 0, 0.5], ["Al", "1c", 0.5, 0.5, 0], ["Al", "1d", 0.5, 0.5, 0.5]], "relaxed_in": "r²SCAN", "before_relaxation": {"source": "a calculated one from the Alexandria database", "space_group": "P4/mmm", "cell": {"a": 4.36, "c": 6.949}, "sites": [["Ti", "4i", 0, 0.5, 0.2471], ["Nb", "1a", 0, 0, 0], ["Al", "1b", 0, 0, 0.5], ["Al", "1c", 0.5, 0.5, 0], ["Al", "1d", 0.5, 0.5, 0.5]]}}, "values": {"formation_energy_eV_per_atom": -0.356, "energy_above_hull_meV_per_atom": 25, "cohesive_energy_eV_per_atom": 4.85, "band_gap_eV": 0.0, "states_at_fermi_level_per_eV_per_atom": 0.45, "unenhanced_sommerfeld_coefficient_mJ_per_K2_per_mol_of_atoms": 1.07, "density_g_per_cm3": 4.63, "volume_Å3_per_atom": 16.38, "magnetic_order": "none", "dimensions_of_bonding": 3, "is_polar": false, "nearest_neighbours_Å": {"Ti–Al": 2.77, "Ti–Nb": 2.77}, "neighbours": {"Ti": "2 Nb at 2.77 Å, 6 Al (2 at 2.77 and 4 at 2.79 Å) and 6 Ti (4 at 3.06, 1 at 3.46 and 1 at 3.54 Å)", "Nb": "8 Ti at 2.77 Å and 4 Al at 3.06 Å", "Al1": "8 Ti at 2.79 Å and 4 Al at 3.06 Å", "Al2": "8 Ti at 2.77 Å and 4 Nb at 3.06 Å", "Al3": "8 Ti at 2.79 Å and 4 Al at 3.06 Å"}, "lowest_mixture_of_other_formulas": [{"formula": "TiAl", "space_group": "P4/mmm", "share_of_atoms": 0.375, "formation_energy_eV_per_atom": -0.444, "structure_is_from": "the Materials Project"}, {"formula": "TiNbAl", "space_group": "P6_3/mmc", "share_of_atoms": 0.375, "formation_energy_eV_per_atom": -0.377, "structure_is_by_analogy": true}, {"formula": "Ti3Al", "space_group": "P6_3/mmc", "share_of_atoms": 0.25, "formation_energy_eV_per_atom": -0.296, "structure_is_from": "the Materials Project"}], "energy_above_that_mixture_meV_per_atom": 25}, "notes_on_the_results": {"notes": ["DFT reaches this structure both by itself and after a learned potential has taken the relaxation's first steps. No distortion of lower symmetry was looked for, except any that an order of spins or orbitals brings, so the crystal may be unstable against one.", "No lower state came from starting with parallel or opposed spins."]}, "run_times": {"relaxation_and_ground_state": ["The learned potential PET-MAD, first guess at the structure, which DFT may not use (8 atoms): 16 s on 4 vCPUs (AMD EPYC).", "r²SCAN single point, 12 runs: from 6 s (8 atoms, 256 k-points, light settings) to 28 s (16 atoms, 128 k-points, spin-polarised, light settings) on 4 vCPUs (AMD EPYC), summing to 2.9 min.", "r²SCAN relaxation, 4 runs (8 atoms): from 11 s (294 k-points, 2 steps) to 22 s (294 k-points, 9 steps) on 4 vCPUs (AMD EPYC), summing to 65 s.", "r²SCAN single point with band energies (8 atoms, 384 k-points, bands at 160 k-points): 15 s on 4 vCPUs (AMD EPYC).", "Together these used 18 vCPU-minutes."]}}